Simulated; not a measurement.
{"formula": "Cu2MgSnTe4", "space_group": "I-42m", "property": "point defect", "of": {"defect": "Yb on Cu's site"}, "method": {"name": "r²SCAN+rVV10 supercell at one k-point, searched from several starting structures in PBEsol, corrected for its size, and set against HSE06's band edges", "program": "VASP 6.6.1, with our DFT code for the band edges and the permittivity, and pydefect 0.10.1 for the correction", "known_error": "Levels of a 4f shell weren't checked against measurement, but in r²SCAN Eu's lay 1.1 and 2.9 eV nearer the valence band, in two crystals, than an empirical model of spectra puts them; formation energies were 0.5 eV off for Schottky and Frenkel pairs, nearly all in halides, and a like calculation of neutral oxygen vacancies was 0.8 eV off."}, "notes": ["Charges from +2 to −1 were calculated, in a supercell of 48 atoms whose images lie 11.6 Å apart. There, at one mean-value k-point, away from Γ, VASP relaxed nine defect structures with PBEsol, and then, with r²SCAN+rVV10, the best at each charge that the defect held. A relaxation stops, often at its first step in the second functional, once it is predicted to gain under 4 meV more in the first or 8 meV in the second, and that gain is counted. One that runs out of steps may have up to 50 meV left. The size correction (after Kumagai and Oba) uses a static permittivity of 11.1 to 12.1 by axis, from our DFT code's perturbation theory with r²SCAN. That functional gives this crystal a direct gap of only 0.41 eV, so the permittivity is a rough one, from a coarse k-mesh that avoids the points of high symmetry.", "Only the nearest neighbours are listed, so longer bonds may be left out.", "The remaining notes are on the crystal's structure and ground state.", "The ground state's two gaps alone don't show whether spin–orbit coupling has inverted the bands.", "r²SCAN+rVV10 puts Cu's and Ag's filled d levels too high, so such a compound's gap is typically 0.6 to 1.1 eV too narrow, and can close.", "With spin–orbit coupling a gap in r²SCAN+rVV10 is usually too narrow, unless the bands are inverted, so it needn't be nearer the real one than the gap without."], "caution": "Some of these results are doubtful; see the notes after them.", "structure": {"cell": {"a": 6.197, "c": 12.299}, "sites": [["Cu", "4d", 0, 0.5, 0.25], ["Mg", "2a", 0, 0, 0], ["Sn", "2b", 0, 0, 0.5], ["Te", "8i", 0.2497, 0.2497, 0.1405]], "relaxed_in": "r²SCAN+rVV10", "starting_structure": "a calculated one from the Open Quantum Materials Database"}, "values": {"stable_charges": null, "transition_levels": null, "formation_energy_with_fermi_level_at_valence_band_top_eV": null, "formation_energy_with_fermi_level_in_mid_gap_eV": null}, "ground_state": {"method": "r²SCAN+rVV10", "program": "our DFT code", "energy_above_hull_meV_per_atom": 28, "magnetic_order": "none"}, "notes_on_the_results": {"notes": ["The band edges are HSE06's, by our DFT code, 0.9 eV apart. Aligned by the mean electrostatic potential, HSE06's valence-band top lies 0.43 eV below r²SCAN+rVV10's, and its conduction-band bottom 0.10 eV above r²SCAN+rVV10's, whose gap is 0.40 eV with the supercell's settings. These values leave out spin–orbit coupling, which narrows the ground state's gap by 0.16 eV. Unless it is said below, a deep level stays put while those edges move, so its depth changes by that edge's shift.", "The defect's levels aren't settled, since at a charge of −1 a run didn't finish or didn't settle.", "The study goes on without counting those runs of the defect, so none of the numbers below is settled. As the Fermi level rises through the gap, the defect's charge goes from +1 to 0. (+1/0) isn't settled: at a charge of 0, not every starting structure settled in the search for a distortion that traps its electron. It isn't known whether the defect can turn negative.", "At a charge of +1, it has 4 Te at 2.96 Å, where Cu had 4 Te at 2.57 Å.", "Formation energy, not settled: 1.74 eV with the Fermi level in mid-gap (1.28 eV at the valence-band top and 2.18 eV or less at the conduction-band bottom), under the conditions of growth that favour the defect most, with chemical potentials, counted from the elements at 0 K, of −3.60 eV for Yb and 0.00 eV for Cu, in equilibrium with elemental Cu, solid SnTe from the Materials Project, solid Cu₅Sn₂Te₇ from the Materials Project and solid Yb₅Te₆ from our own calculations. These energies put the crystal 28 meV per atom above its competing phases of other formulas, which is within the functional's error, so it is taken as level with them, which narrows the chemical potentials' range or fixes them.", "At a charge of +2 and −1 at least one starting structure didn't settle, or rearranged the whole cell, and is left out. Where Yb has a partly filled d or f shell, its levels are less sure, since r²SCAN misplaces such a shell. Spin–orbit coupling is left out, though it is strong in the f shell of Yb. At a charge of −1 the extra electrons spread widely from each of the search's usual starting structures that settled in PBEsol, whose conduction band lies too low. So two distorted starting structures were relaxed again at a k-point where that band lies 0.22 eV higher. None gave a settled structure with those electrons localised in the gap. A DX centre isn't ruled out.", "These further numbers aren't settled. With a calculated band mass of 0.29 free-electron masses, a hydrogen-like model would bind the electron at a charge of 0 by roughly 0.03 eV."]}, "run_times": {"this_property": ["Our DFT code, r²SCAN single point, 2 runs (8 atoms): 11 s (144 k-points) and 16 s (36 k-points) on 4 vCPUs (AMD EPYC).", "Our DFT code, r²SCAN single point with band energies, 3 runs (8 atoms): from 10 s (75 k-points, bands at 4 k-points) to 23 s (5×5×5 k-mesh, bands at 61 k-points) on 4 vCPUs (AMD EPYC), summing to 47 s.", "Our DFT code, HSE06 single point with band energies (8 atoms, 75 k-points, bands at 2 k-points): 76 s on 16 vCPUs (AMD EPYC).", "Our DFT code, HSE06 single point (8 atoms, 75 k-points): 31 s on 16 vCPUs (AMD EPYC).", "Our DFT code, r²SCAN DFPT permittivity and Born charges with their ground state (8 atoms, 32 k-points): 6.8 min on 4 vCPUs (AMD EPYC).", "Our DFT code, r²SCAN DFPT Γ-point phonons with their ground state (8 atoms, 32 k-points): 30 min on 4 vCPUs (AMD EPYC).", "pydefect, finite-size charge corrections, 8 runs: 2 to 4 s each on 4 vCPUs (AMD EPYC), summing to 21 s.", "Its runs, timed or not, include those on the perfect crystal, and any on an element, but not those behind its hull of competing phases."]}}